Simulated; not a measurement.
{"formula": "La3ZnO", "space_group": "Imma", "property": "phonon spectrum", "method": {"name": "harmonic phonons by finite displacements in r²SCAN+rVV10", "program": "The DFT code for the forces and phonopy 4.13 for the interpolation, with our own scripts for the force constants and sums", "known_error": "In our tests on crystals that r²SCAN makes metals without moments, the entropy at 298 K was typically 2% from the measured one and at worst 13% too low (13 crystals), the highest optical frequency at Γ, without any longitudinal shift, typically 4% and at worst 14% (14), and the zone's boundary wasn't tested."}, "notes": ["The force constants are from frozen waves at 5 distinct wavevectors, on a superlattice that is at least 13 Å across. The softest waves were calculated again with more k-points.", "The electrons are smeared by 0.15 eV, which weakens any anomaly that comes from the Fermi surface.", "The sums over the modes are given whether or not the crystal survives to each temperature, and leave out anharmonicity, thermal expansion and the electrons' part.", "The k-points can move a metal's low modes far: in our tests a denser mesh raised one by half in one metal, and made a large imaginary one real in another.", "An instability that the Fermi surface causes between the calculated wavevectors could be missed, as could a weak one to a uniform strain.", "The Debye temperature is that of a Debye spectrum with the same mean frequency, and can lie far from the usual one, which rests on the sound waves.", "The dispersion's lines are in the reciprocal axes of the conventional cell, and run from Γ up to the wave that doubles the primitive cell. A point with * is interpolated, which is least sure for the lowest branches, and can make a real mode imaginary.", "Wavevectors q are in the reciprocal axes of the conventional cell. After ≡ comes the shortest equivalent one."], "structure": {"cell": {"a": 7.172, "b": 9.995, "c": 6.932}, "sites": [["La", "4e", 0, 0.25, 0.072], ["La", "8g", 0.25, 0.5342, 0.25], ["Zn", "4e", 0, 0.25, 0.513], ["O", "4a", 0, 0, 0]], "relaxed_in": "r²SCAN+rVV10", "starting_structure": "a calculated one from the Alexandria database"}, "values": {"has_imaginary_modes": false, "highest_frequency_cm-1": 357, "optical_frequencies_at_gamma_cm-1": [21, 28, 44, 65, 73, 77, 87, 88, 92, 98, 98, 102, 105, 117, 118, 120, 131, 133, 142, 143, 175, 306, 311, 334, 343, 345, 346], "frequencies_at_zone_boundary_cm-1": {"q = (1/2, 0, 1/2)": [18, 41, 44, 64, 65, 66, 69, 69, 71, 72, 82, 92, 100, 101, 102, 110, 116, 119, 121, 122, 128, 141, 142, 149, 300, 309, 318, 324, 351, 357], "q = (0, 1/2, 1/2)": [19, 36, 37, 47, 53, 54, 72, 73, 79, 88, 90, 92, 97, 105, 107, 107, 112, 117, 117, 123, 137, 141, 153, 154, 307, 319, 333, 335, 339, 339], "q = (0, 0, 1) ≡ (0, 1, 0)": [25, 40, 55, 60, 67, 68, 69, 74, 78, 82, 87, 94, 98, 102, 102, 110, 113, 114, 126, 130, 135, 135, 138, 159, 292, 327, 327, 328, 343, 350], "q = (1/2, 1/2, 0)": [36, 36, 44, 44, 61, 61, 74, 74, 83, 83, 95, 95, 101, 101, 107, 107, 113, 113, 118, 118, 138, 138, 150, 150, 313, 313, 335, 335, 340, 340]}, "dispersion_cm-1": {"(ζ, 0, 0)": {"ζ = 0": [0, 0, 0, 21, 28, 44, 65, 73, 77, 87, 88, 92, 98, 98, 102, 105, 117, 118, 120, 131, 133, 142, 143, 175, 306, 311, 334, 343, 345, 346], "ζ = 1/2*": [37, 44, 44, 47, 49, 65, 67, 71, 83, 85, 91, 97, 101, 106, 108, 109, 111, 111, 117, 124, 136, 137, 144, 155, 306, 321, 329, 333, 343, 345], "ζ = 1": [25, 40, 55, 60, 67, 68, 69, 74, 78, 82, 87, 94, 98, 102, 102, 110, 113, 114, 126, 130, 135, 135, 138, 159, 292, 327, 327, 328, 343, 350]}, "(0, ζ, 0)": {"ζ = 0": [0, 0, 0, 21, 28, 44, 65, 73, 77, 87, 88, 92, 98, 98, 102, 105, 117, 118, 120, 131, 133, 142, 143, 175, 306, 311, 334, 343, 345, 346], "ζ = 1/2*": [24, 25, 33, 44, 45, 59, 70, 71, 75, 90, 91, 96, 97, 100, 104, 112, 112, 113, 126, 128, 129, 140, 142, 168, 299, 320, 336, 336, 339, 346], "ζ = 1": [25, 40, 55, 60, 67, 68, 69, 74, 78, 82, 87, 94, 98, 102, 102, 110, 113, 114, 126, 130, 135, 135, 138, 159, 292, 327, 327, 328, 343, 350]}, "(0, 0, ζ)": {"ζ = 0": [0, 0, 0, 21, 28, 44, 65, 73, 77, 87, 88, 92, 98, 98, 102, 105, 117, 118, 120, 131, 133, 142, 143, 175, 306, 311, 334, 343, 345, 346], "ζ = 1/2*": [21, 32, 39, 42, 53, 58, 68, 73, 82, 85, 87, 96, 96, 104, 104, 107, 110, 115, 122, 130, 137, 140, 146, 157, 302, 324, 332, 332, 340, 342], "ζ = 1": [25, 40, 55, 60, 67, 68, 69, 74, 78, 82, 87, 94, 98, 102, 102, 110, 113, 114, 126, 130, 135, 135, 138, 159, 292, 327, 327, 328, 343, 350]}}, "density_of_states": {"bin_width_cm-1": 20, "percent_of_modes": [1, 7, 10, 13, 12, 20, 10, 7, 1, 0, 0, 0, 0, 0, 1, 6, 7, 6]}, "mean_frequency_cm-1": 139, "mean_frequency_by_element_cm-1": {"La": 93, "Zn": 99, "O": 319}, "debye_temperature_of_the_mean_frequency_K": 267, "widest_gap_cm-1": 117, "branch_groups": [{"branches": 24, "range_cm-1": [0, 175], "kinetic_energy_percent": {"La": 74, "Zn": 25}}, {"branches": 6, "range_cm-1": [292, 357], "kinetic_energy_percent": {"O": 96}}], "zero_point_energy_meV_per_atom": 25.9, "vibrational_free_energy_meV_per_atom": {"50 K": 25, "100 K": 18, "200 K": -9, "298 K": -47, "600 K": -206, "1000 K": -476}, "vibrational_entropy_J_per_K_mol_atoms": {"50 K": 7.7, "100 K": 18.1, "200 K": 32.2, "298 K": 41.4, "600 K": 58.4, "1000 K": 71.0}, "isochoric_heat_capacity_J_per_K_mol_atoms": {"50 K": 11.6, "100 K": 18.0, "200 K": 22.3, "298 K": 23.6, "600 K": 24.6, "1000 K": 24.8}, "isochoric_specific_heat_at_298_K_J_per_g_K": 0.237, "mean_on_site_force_constant_N_per_m": {"La": 89, "Zn": 41, "O": 98}, "rms_displacement_along_one_axis_at_298_K_Å": {"La": 0.121, "Zn": 0.141, "O": 0.101}, "rms_displacement_along_one_axis_at_0_K_Å": {"La": 0.041, "Zn": 0.055, "O": 0.061}, "rms_displacement_by_axis_at_298_K_Å": {"La": {"a": 0.117, "b": 0.121, "c": 0.125}, "Zn": {"a": 0.15, "b": 0.133, "c": 0.139}, "O": {"a": 0.097, "b": 0.105, "c": 0.102}}}, "ground_state": {"method": "r²SCAN+rVV10", "program": "dft", "energy_above_hull_meV_per_atom": 14, "magnetic_order": "none"}, "notes_on_the_results": {"notes": ["The zone's boundary is listed only where a wave doubles the cell. The softest mode there has 89% of its kinetic energy on La and 11% on Zn. La moves furthest."]}, "run_times": {"this_property": ["r²SCAN+rVV10 single point, 66 runs: from 10 s (10 atoms, 384 k-points) to 8.0 min (20 atoms, 500 k-points) on 16 vCPUs, summing to 1.9 h.", "phonopy, phonon spectrum and thermal properties from given force constants (10 atoms): 2 s on 4 vCPUs (Intel Xeon).", "phonopy, phonon density of states from given force constants (10 atoms): 1 s on 4 vCPUs (Intel Xeon).", "phonopy, phonon dispersion from given force constants (10 atoms): 1 s on 4 vCPUs (Intel Xeon).", "Together these used 30 vCPU-hours."]}}